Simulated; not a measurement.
{"formula": "MgNi9Ge2", "space_group": "P4/mmm", "property": "relaxed structure and formation energy", "method": {"name": "r²SCAN", "program": "dft", "known_error": "On magnetic metals in our tests, it missed measured formation enthalpies by 0.08 eV per atom and volumes by 2% on average. Its competing phases and elements may have used any of our builds. Put on one zero, their energies agreed within 0.13 meV per atom in nine of ten, but about one magnetic run in fifty ended in another state."}, "notes": ["A learned potential took the relaxation's first steps, and DFT finished it. No distortion of lower symmetry was looked for, except any that an order of spins or orbitals brings, so the crystal may be unstable against one.", "The hull is built from a list of measured and predicted phases of these elements, in the same method. Most of those were relaxed by a learned potential and then loosely by DFT, which in a few left the potential's cell as it was.", "In our tests the cohesive energies of 22 transition metals missed by 0.4 eV per atom on average, and a compound carries its elements' errors in proportion.", "The states at the Fermi level are averaged over about 0.1 eV.", "A label such as Ni1 counts that element's sites, in the structure's order.", "The formation energy is relative to hcp Mg, ferromagnetic fcc Ni and diamond Ge.", "Our list of phases has no other structure of this formula, so none was compared.", "r²SCAN can give a metal moments that are too large, or that the real one lacks, and can choose the wrong order."], "caution": "Some of these results are doubtful; see the notes after them.", "structure": {"cell": {"a": 3.56, "c": 10.66}, "sites": [["Mg", "1a", 0, 0, 0], ["Ni", "1c", 0.5, 0.5, 0], ["Ni", "2e", 0, 0.5, 0.5], ["Ni", "2h", 0.5, 0.5, 0.3376], ["Ni", "4i", 0, 0.5, 0.1732], ["Ge", "2g", 0, 0, 0.3334]], "relaxed_in": "r²SCAN", "before_relaxation": {"source": "a calculated one from the Alexandria database", "space_group": "P4/mmm", "cell": {"a": 3.606, "c": 10.765}, "sites": [["Mg", "1a", 0, 0, 0], ["Ni", "1c", 0.5, 0.5, 0], ["Ni", "2e", 0, 0.5, 0.5], ["Ni", "2h", 0.5, 0.5, 0.3375], ["Ni", "4i", 0, 0.5, 0.1738], ["Ge", "2g", 0, 0, 0.3336]]}}, "values": {"formation_energy_eV_per_atom": -0.173, "energy_above_hull_meV_per_atom": 39, "cohesive_energy_eV_per_atom": 4.45, "band_gap_eV": 0.0, "states_at_fermi_level_per_eV_per_atom": 0.64, "unenhanced_sommerfeld_coefficient_mJ_per_K2_per_mol_of_atoms": 1.5, "density_g_per_cm3": 8.58, "volume_Å3_per_atom": 11.26, "magnetic_order": "ferromagnetic", "kind_of_order_is_decided_in_this_method": false, "net_moment_μB_per_formula_unit": 2.24, "dimensions_of_bonding": 3, "is_polar": false, "nearest_neighbours_Å": {"Ni–Ge": 2.47, "Ni–Ni": 2.48, "Mg–Ni": 2.52}, "neighbours": {"Mg": "12 Ni (4 at 2.52 and 8 at 2.56 Å) [cuboctahedron]", "Ni1": "4 Mg at 2.52 Å and 8 Ni at 2.56 Å [cuboctahedron]", "Ni2": "8 Ni (4 at 2.48 and 4 at 2.52 Å) and 4 Ge at 2.51 Å [cuboctahedron]", "Ni3": "8 Ni (4 at 2.48 and 4 at 2.50 Å) and 4 Ge at 2.52 Å [cuboctahedron]", "Ni4": "2 Ge at 2.47 Å, 8 Ni (2 at 2.50, 4 at 2.52 and 2 at 2.56 Å) and 2 Mg at 2.56 Å", "Ge": "12 Ni (4 at 2.47, 4 at 2.51 and 4 at 2.52 Å) [cuboctahedron]"}, "shortest_distances_of_other_pairs_Å": {"Ge–Ge": 3.55, "Mg–Ge": 3.55, "Mg–Mg": 3.56}, "lowest_mixture_of_other_formulas": [{"formula": "Mg6Ni16Ge7", "space_group": "Fm-3m", "share_of_atoms": 0.403, "formation_energy_eV_per_atom": -0.357, "structure_is_from": "the Materials Project"}, {"formula": "Ni", "share_of_atoms": 0.319}, {"formula": "Ni3Ge", "space_group": "Pm-3m", "share_of_atoms": 0.278, "formation_energy_eV_per_atom": -0.244, "structure_is_from": "the Materials Project"}], "energy_above_that_mixture_meV_per_atom": 39}, "notes_on_the_results": {"notes": ["The relaxed crystal is itself among the listed phases, one from Alexandria.", "The magnetic order is undecided, since the lowest states are too close to rank with confidence."]}, "run_times": {"relaxation_and_ground_state": ["The learned potential PET-OMat, first guess at the structure, which DFT may not use (12 atoms): 11 s on 4 vCPUs (AMD EPYC).", "r²SCAN single point, 16 runs (12 atoms): from 9 s (324 k-points, light settings) to 66 s (324 k-points, spin-polarised, light settings) on 4 vCPUs, summing to 8.0 min.", "r²SCAN single point, 25 runs (spin-polarised): from 11 s (12 atoms, 324 k-points, light settings) to 81 s (24 atoms, 200 k-points, light settings) on 16 vCPUs, summing to 12 min.", "r²SCAN relaxation (12 atoms, 288 k-points, spin-polarised, 6 steps): 17 s on 16 vCPUs (AMD EPYC).", "r²SCAN single point, 5 runs (24 atoms, spin-polarised, light settings): from 1.9 min (192 k-points) to 4.8 min (200 k-points) on 16 vCPUs, summing to 17 min.", "r²SCAN single point with band energies (12 atoms, 784 k-points, bands at 164 k-points, spin-polarised): 57 s on 16 vCPUs (Intel Xeon).", "Together these used 8.6 vCPU-hours."]}}